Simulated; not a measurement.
{"formula": "Hf3Cu2Zn3", "space_group": "P-62m", "property": "orbital make-up of the electronic states", "method": {"name": "r²SCAN, with Löwdin's projections of the states", "program": "our DFT code", "known_error": "In our tests on 61 crystals, our DFT code and VASP agreed within 0.05 eV on a centre and 1 point on a share nine times in ten, but another choice of orbitals often changes a share by 10 to 60% of itself, and typically moves a centre by 0.1 eV, or by 0.3 for an early metal's d and 0.7 for a metal's p."}, "notes": ["Our DFT code projects the states on free atoms' orbitals, made orthogonal by Löwdin's method, and our own script averages over energy, so counts and shares are approximate.", "A shell's centre is the mean energy of the middle 80% of its filled states, over all its element's atoms, and its marks are the means around their 10% and 90% points. Its count includes its share of the bonds, so a formally empty shell has one too.", "In our tests against measurement (in arXiv:1505.05245 and arXiv:2007.11150), r²SCAN put the d states of Zn and Cd 1.6 to 3.2 eV too high.", "Energies are from the Fermi level, and states are counted down to −12 eV, or −17 for Hf 5d and Zn 3d. A shell may have gaps between its marks, so its centre is a mean and needn't be a level. Weight in a distant band can pull a mark far out, and the centre too.", "Densities of states are of both spins, and are converged to about 5%, except beside narrow peaks and in dips. Those at the Fermi level are averaged over about 0.1 eV, so beside a steep edge they take in its tail.", "The rest of the states lies in shells that aren't named, such as most elements' outer s, or in no orbital, as between the atoms. Most metals' empty p shells aren't projected on, so their neighbours' counts and shares take in part of that weight.", "These states are calculated without spin–orbit coupling, which would split Hf 5d."], "structure": {"cell": {"a": 6.57, "c": 3.567}, "sites": [["Hf", "3f", 0.3999, 0, 0], ["Cu", "2d", "1/3", "2/3", 0.5], ["Zn", "3g", 0.7651, 0, 0.5]], "relaxed_in": "r²SCAN", "starting_structure": "a calculated one from the Alexandria database"}, "values": {"filled_shells": {"Hf 5d": {"electrons_per_atom": 3.4, "centre_eV": -2.12, "lower_mark_eV": -5.5, "upper_mark_eV": -0.2}, "Cu 3d": {"electrons_per_atom": 9.6, "centre_eV": -3.86, "lower_mark_eV": -4.5, "upper_mark_eV": -3.0}, "Zn 3d": {"electrons_per_atom": 9.9, "centre_eV": -7.25, "lower_mark_eV": -7.6, "upper_mark_eV": -6.9}}, "states_at_the_fermi_level_per_eV_per_atom": 0.78, "mean_states_per_eV_per_atom_in_ranges_from_the_fermi_level": {"−1.5 to 0 eV": 0.67, "−0.3 to 0 eV": 0.86, "0 to 0.3 eV": 0.7, "0 to 1.5 eV": 0.53}, "shares_at_the_fermi_level_percent": {"Hf 5d": 70, "Cu 3d": 8, "Zn 3d": 1, "the rest": 21}, "states_at_the_fermi_level_per_eV_per_atom_of_its_element": {"Hf 5d": 1.46, "Cu 3d": 0.23, "Zn 3d": 0.021}}, "ground_state": {"method": "r²SCAN", "program": "our DFT code", "energy_above_hull_meV_per_atom": 89, "magnetic_order": "none"}, "notes_on_the_results": {"notes": ["Within 1.5 eV of the Fermi level the density of states, per eV and atom and averaged over about 0.1 eV, is highest (0.98) at the upper end of that range. Within 1.5 eV of the Fermi level it is lowest (0.28) at +0.95 eV."]}, "run_times": {"this_property": ["Our DFT code, r²SCAN single point with density of states (8 atoms, 360 k-points, 2,592-point k-mesh for the density of states): 80 s on 4 vCPUs (AMD EPYC)."]}}